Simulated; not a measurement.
{"formula": "Sc5MgAg4", "space_group": "P4/mmm", "property": "orbital make-up of the electronic states", "method": {"name": "r²SCAN, with Löwdin's projections of the states", "program": "our DFT code", "known_error": "In our tests on 61 crystals, our DFT code and VASP agreed within 0.05 eV on a centre and 1 point on a share nine times in ten, but another choice of orbitals often changes a share by 10 to 60% of itself, and typically moves a centre by 0.1 eV, or by 0.3 for an early metal's d and 0.7 for a metal's p."}, "notes": ["Our DFT code projects the states on free atoms' orbitals, made orthogonal by Löwdin's method, and our own script averages over energy, so counts and shares are approximate.", "A shell's centre is the mean energy of the middle 80% of its filled states, over all its element's atoms, and its marks are the means around their 10% and 90% points. Its count includes its share of the bonds, so a formally empty shell has one too.", "Energies are from the Fermi level, and states are counted down to −12 eV, or −17 for Sc 3d. A shell may have gaps between its marks, so its centre is a mean and needn't be a level. Weight in a distant band can pull a mark far out, and the centre too.", "Densities of states are of both spins, and are converged to about 5%, except beside narrow peaks and in dips. Those at the Fermi level are averaged over about 0.1 eV, so beside a steep edge they take in its tail.", "The rest of the states lies in shells that aren't named, such as most elements' outer s, or in no orbital, as between the atoms. Most metals' empty p shells aren't projected on, so their neighbours' counts and shares take in part of that weight.", "The d shell of Sc is wide enough to take in part of the neighbours' states, so its weight in the filled states and at the Fermi level can be too high."], "structure": {"cell": {"a": 3.439, "c": 17.408}, "sites": [["Sc", "1a", 0, 0, 0], ["Sc", "2g", 0, 0, 0.1944], ["Sc", "2g", 0, 0, 0.3879], ["Mg", "1d", 0.5, 0.5, 0.5], ["Ag", "2h", 0.5, 0.5, 0.097], ["Ag", "2h", 0.5, 0.5, 0.2944]], "relaxed_in": "r²SCAN", "starting_structure": "a calculated one from the Alexandria database"}, "values": {"filled_shells": {"Sc 3d": {"electrons_per_atom": 1.9, "centre_eV": -1.55, "lower_mark_eV": -5.0, "upper_mark_eV": -0.2}, "Ag 4d": {"electrons_per_atom": 9.7, "centre_eV": -5.35, "lower_mark_eV": -5.8, "upper_mark_eV": -4.7}}, "states_at_the_fermi_level_per_eV_per_atom": 0.8, "mean_states_per_eV_per_atom_in_ranges_from_the_fermi_level": {"−1.5 to 0 eV": 0.63, "−0.3 to 0 eV": 0.73, "0 to 0.3 eV": 0.89, "0 to 1.5 eV": 1.19}, "shares_at_the_fermi_level_percent": {"Sc 3d": 69, "Ag 4d": 4, "the rest": 27}, "states_at_the_fermi_level_per_eV_per_atom_of_its_element": {"Sc 3d": 1.11, "Ag 4d": 0.076}}, "ground_state": {"method": "r²SCAN", "program": "our DFT code", "energy_above_hull_meV_per_atom": 6, "magnetic_order": "none"}, "notes_on_the_results": {"notes": ["Within 1.5 eV of the Fermi level the density of states, per eV and atom and averaged over about 0.1 eV, is highest (2.09) at +0.50 eV. It stays above half of that from +0.33 to +0.68 eV. Within 1.5 eV of the Fermi level it is lowest (0.28) at the lower end of that range."]}, "run_times": {"this_property": ["Our DFT code, r²SCAN single point with density of states (10 atoms, 300 k-points, 1,444-point k-mesh for the density of states): 19 s on 16 vCPUs (AMD EPYC)."]}}